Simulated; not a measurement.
{"formula": "BaPdAuAl2", "space_group": "P4/nmm", "property": "optical response and colour of a metal", "method": {"name": "r²SCAN", "program": "dft", "known_error": "In our tests on 21 metals, its reflectance near 633 nm missed the measured one by 4 percentage points in the median, but by 19 to 28 in copper, TiN and AuAl₂, and in an earlier test by 38 in VN."}, "notes": ["The spectrum is that of independent particles, without local fields or spin–orbit coupling. The free electrons' damping isn't calculated, but taken as 0.1 eV. The transitions between bands are smeared by 0.1 eV, and their lifetimes, which would smooth peaks and dips, are left out.", "A reflectance is a flat surface's at normal incidence, and the colour is that of its mirror reflection in daylight. They and ε are means over polarisations. The film is free-standing and has that mean ε, and the sunlight is AM1.5G. The sphere is far smaller than the wavelength, and a value for a range is a mean over photon energy.", "r²SCAN puts the filled d bands of Au too high, so any transitions from them begin too low, in a true metal by some tenths of an eV.", "The lowest plasmon is taken as the first energy at which ε₁ rises through zero with an ε₂ under 2, or under 5 if that zero is sharp. The strongest peak of energy loss can lie far higher. Over 8 eV ε₁ often grazes zero, so the plasmon can be many eV wide, and another zero could have counted. Its energy hasn't been tested against measurement."], "values": {"unscreened_plasma_energy_of_free_electrons_eV": 4.42, "least_unscreened_plasma_energy_over_polarisations_eV": 3.15, "polarisation_of_plasmon_and_onset": "across c", "lowest_plasmon_eV": 11.34, "interband_onset_eV": null, "reflectance_percent": {"450 nm": 60, "550 nm": 63, "633 nm": 68, "650 nm": 68}, "permittivity_at_633_nm": {"ε1": -11, "ε2": 14}, "interband_ε2": {"0.5 eV": 57, "0.75 eV": 47, "1 eV": 48, "1.25 eV": 25, "1.5 eV": 22, "2 eV": 13, "3 eV": 5.3, "5 eV": 6.0}, "plasmonic_quality_−ε1/ε2_at_633_nm": 0.82, "colour_CIELAB": {"L*": 84, "a*": 1, "b*": 4, "C*": 5}, "sunlight_absorbed_by_an_opaque_piece_percent": 34, "daylight_through_a_10_nm_film_percent": 33, "width_of_hyperbolic_range_eV": 0.0, "absorption_of_a_small_sphere_in_water_um2_per_um3": {"400 to 700 nm": 29, "700 to 1350 nm": 4.9}, "mean_interband_ε2_from_800_to_2500_nm": 38}, "structure": {"origin_choice": 2, "cell": {"a": 4.579, "c": 10.524}, "sites": [["Ba", "2c", 0.25, 0.25, 0.2432], ["Pd", "2a", 0.75, 0.25, 0], ["Au", "2c", 0.25, 0.25, 0.6285], ["Al", "2b", 0.75, 0.25, 0.5], ["Al", "2c", 0.25, 0.25, 0.8945]], "relaxed_in": "r²SCAN", "starting_structure": "a calculated one from the Open Quantum Materials Database"}, "ground_state": {"method": "r²SCAN", "program": "dft", "energy_above_hull_meV_per_atom": 102, "magnetic_order": "none"}, "notes_on_the_results": {"notes": ["The free electrons' plasma energy is 4.42 eV (4.9 across c and 3.1 along c). The plasmon is given for light polarised across c, where the crystal conducts best. That polarisation's ε₁ first rises through zero at 4.45 eV, but with an ε₂ of 4.5 that is too damped to count as a plasmon. With such a loss a zero counts only if its width is under a fifth of its energy, and this one's width is more than that energy. The lowest zero that is sharp, or has little loss, is the plasmon at 11.34 eV.", "For light polarised across c, the ε₂ of the transitions between bands is already over 1 at 0.3 eV, the lowest energy that is looked at, so no onset is given. A clear window, in which it stays under 1 just above the plasmon, is looked for only where the plasmon lies under 5 eV.", "At 633 nm, by axis, ε is −9.4 + 15i across c and −15 + 12i along c. Depending on the polarisation, it reflects 64% across c and 75% along c, a contrast of 11 points.", "The absorption of a small sphere of it in water has no strong, clear peak between 0.5 and 5 eV, but rises to 68 μm² per μm³ by 5 eV. The sphere's plasmon needs ε₁ near −3.5 and a small ε₂.", "From 3.10 eV to 4.45 eV, ε₁ is negative for one polarisation and positive for another, and that is the widest of several such stretches. But to count as hyperbolic it has to be larger in size than ε₂ in both, and no such range is 0.05 eV wide. Within that stretch it comes nearest at 3.52 eV, where ε is −3.2 + 5.3i across c and 3.3 + 4.9i along c."]}, "run_times": {"this_property": ["r²SCAN single point with independent-particle optics (10 atoms, 256 k-points, 128-point k-mesh for the optics, 139 bands, k·p interpolation between the k-points): 49 s on 4 vCPUs (AMD EPYC)."]}}